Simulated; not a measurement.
{"formula": "YMgNi2", "space_group": "Amm2", "property": "electric field gradients and quadrupole couplings", "method": {"name": "r²SCAN", "program": "our DFT code", "known_error": "In our tests on 74 crystals, 83 quadrupole couplings of various elements lay typically 10% from the measured ones, and within 25% four times in five, though small ones can be far off."}, "notes": ["The gradients are for atoms at rest. Vzz is the tensor's principal value of largest size. A coupling is the size of eQVzz/h, for the isotope's tabulated quadrupole moment Q (Stone, IAEA, INDC(NDS)-0833, 2021). A site's number counts its element's sites in the structure's order."], "caution": "Some of these results are doubtful; see the notes after them.", "structure": {"cell": {"a": 3.828, "b": 3.806, "c": 9.768}, "sites": [["Y", "2a", 0, 0, 0], ["Mg", "2b", 0.5, 0, 0.2898], ["Ni", "2a", 0, 0, 0.7177], ["Ni", "2b", 0.5, 0, 0.5849]], "relaxed_in": "r²SCAN", "starting_structure": "a calculated one from the Alexandria database"}, "values": {"sites": {"Y": {"Vzz_1e21_V_per_m2": -4.42, "asymmetry": 0.13}, "Mg": {"Vzz_1e21_V_per_m2": 0.53, "asymmetry": 0.67, "Vzz_axis": "along a", "isotope": "25Mg", "quadrupole_coupling_size_MHz": 2.55, "highest_NQR_line_MHz": 0.712}, "Ni1": {"Vzz_1e21_V_per_m2": 1.01, "asymmetry": 0.72, "isotope": "61Ni", "quadrupole_coupling_size_MHz": 3.97, "highest_NQR_line_MHz": 2.15}, "Ni2": {"Vzz_1e21_V_per_m2": -2.84, "asymmetry": 0.63, "isotope": "61Ni", "quadrupole_coupling_size_MHz": 11.1, "highest_NQR_line_MHz": 5.92}}}, "ground_state": {"method": "r²SCAN", "program": "our DFT code", "energy_above_hull_meV_per_atom": 76, "magnetic_order": "none"}, "notes_on_the_results": {"notes": ["The gradient at Ni1 and Ni2 is less sure than the known error says. In our repeats of gradients over 0.3 × 10²¹ V/m² that passed our other checks, our DFT code's and VASP's sizes differed by over a quarter at 17 of 48 sites of Ni and 12 of 44 of Ir, against 4% of all others.", "At Y, Ni1 and Ni2, a coarser mesh of k-points may change the gradient by up to a quarter, or by 0.04 × 10²¹ V/m² where it is small."]}, "run_times": {"this_property": ["Our DFT code, r²SCAN single point with electric field gradients, 2 runs (4 atoms): 20 s (5,400 k-points) and 57 s (14,400 k-points) on 16 vCPUs (AMD EPYC)."]}}